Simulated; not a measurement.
{"formula": "CsGeCl3", "space_group": "R3m", "property": "electric field gradients and quadrupole couplings", "method": {"name": "r²SCAN+rVV10", "program": "dft", "known_error": "In our tests on 74 crystals, 83 quadrupole couplings of various elements lay typically 10% from the measured ones, and within 25% four times in five, though small ones can be far off."}, "notes": ["The gradients are for atoms at rest. Vzz is the tensor's principal value of largest size. A coupling is the size of eQVzz/h, for the isotope's tabulated quadrupole moment Q (Stone, IAEA, INDC(NDS)-0833, 2021).", "The remaining notes are on the crystal's structure and ground state.", "The gap of a halide in r²SCAN+rVV10 is typically 25 to 35% too narrow, by our tests."], "values": {"sites": {"Cs": {"Vzz_1e21_V_per_m2": 0.152, "asymmetry": 0.0, "isotope": "133Cs", "quadrupole_coupling_size_MHz": 0.013, "highest_NQR_line_MHz": 0.003}, "Ge": {"Vzz_1e21_V_per_m2": -5.95, "asymmetry": 0.0, "isotope": "73Ge", "quadrupole_coupling_size_MHz": 28.2, "highest_NQR_line_MHz": 4.7}, "Cl": {"Vzz_1e21_V_per_m2": 12.9, "asymmetry": 0.01, "Vzz_axis": "towards a neighbouring Ge", "isotope": "35Cl", "quadrupole_coupling_size_MHz": 25.5, "highest_NQR_line_MHz": 12.7}}}, "structure": {"cell": {"a": 7.573, "c": 9.294}, "sites": [["Cs", "3a", 0, 0, 0], ["Ge", "3a", 0, 0, 0.4859], ["Cl", "9b", 0.1534, 0.8466, 0.3485]], "relaxed_in": "r²SCAN+rVV10", "starting_structure": "a calculated one from the Materials Project"}, "ground_state": {"method": "r²SCAN+rVV10", "program": "dft", "energy_above_hull_meV_per_atom": 0, "magnetic_order": "none"}, "notes_on_the_results": {"notes": ["Among the atoms of Cl, Vzz lies along 3 different directions.", "By Löwdin's projections, Cl's p orbital along the axis of Vzz holds 1.62 electrons, and the two across it 1.88 each on average. These counts move charge from anions to cations, so they compare only between sites with like neighbours, and to about 0.03 electron. In our tests such counts followed large changes of a gradient, but not always those of about 10%."]}, "run_times": {"this_property": ["r²SCAN+rVV10 single point with electric field gradients (5 atoms, 256 k-points): 9 s on 4 vCPUs (AMD EPYC).", "r²SCAN+rVV10 single point (5 atoms, 256 k-points): 13 s on 4 vCPUs (AMD EPYC).", "Together these used 88 vCPU-seconds."]}}